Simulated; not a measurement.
{"formula": "Ba2(NO3)(OH)3", "space_group": "P-62m", "property": "Raman spectrum", "method": {"name": "harmonic modes at Γ, from force constants, Born charges and Raman tensors by perturbation theory in r²SCAN, with Placzek's formula for a powder's areas at 532 nm and 300 K, off resonance", "program": "The DFT code, with our own scripts for the modes, their symmetries and their areas", "known_error": "In our tests on 40 insulators, half of 110 measured Raman lines were met within 1.4%, and nine in ten within 7%; the line of largest area was the one that is measured strongest in 8 of 10 crystals (whose spectra we took from memory), and no efficiency was set against a measured one."}, "notes": ["Strongest means of largest area. Widths aren't calculated, and a narrow line may stand taller.", "Only a few kinds of bond are examined in naming a mode's motion, so it may also stretch others.", "Polar modes are given at their transverse frequencies, with only the Raman area that is scattered within about 15 cm⁻¹ of those. Their longitudinal and oblique waves scatter at other frequencies, and are left out of the lines, the total and the shares.", "Stability away from Γ wasn't calculated.", "The remaining notes are on the crystal's structure and ground state.", "The gap in r²SCAN is typically 20 to 30% too narrow, by our tests."], "caution": "Some of these results are doubtful; see the notes after them.", "structure": {"cell": {"a": 6.94, "c": 3.809}, "sites": [["Ba", "2c", "1/3", "2/3", 0], ["N", "1a", 0, 0, 0], ["H", "3g", 0.3092, 0, 0.5], ["O", "3f", 0.8194, 0, 0], ["O", "3g", 0.4484, 0, 0.5]], "relaxed_in": "r²SCAN", "starting_structure": "a measured one from the Crystallography Open Database"}, "values": {"lines_allowed_by_symmetry": 14, "strongest_line_cm-1": 1086, "strongest_line_percent_of_area": 40, "strongest_line_efficiency_1e-9_per_cm_per_sr": 51, "total_efficiency_1e-9_per_cm_per_sr": 130, "lines": [{"frequency_cm-1": 25, "symmetry": "E″", "area_percent_of_strongest": null, "kinetic_energy_and_motion": "O 99%; turns NO₃ groups"}, {"frequency_cm-1": 105, "symmetry": "E′", "area_percent_of_strongest": "<1", "kinetic_energy_and_motion": "Ba 53%, O 37%"}, {"frequency_cm-1": 128, "symmetry": "E′", "area_percent_of_strongest": 6, "kinetic_energy_and_motion": "Ba 60%, O 31%"}, {"frequency_cm-1": 189, "symmetry": "A1′", "area_percent_of_strongest": "<1", "kinetic_energy_and_motion": "O 94%; shifts OH groups"}, {"frequency_cm-1": 212, "symmetry": "E″", "area_percent_of_strongest": "<1", "kinetic_energy_and_motion": "O 96%; shifts OH groups"}, {"frequency_cm-1": 219, "symmetry": "E′", "area_percent_of_strongest": 6, "kinetic_energy_and_motion": "O 88%; shifts OH groups"}, {"frequency_cm-1": 238, "symmetry": "E′", "area_percent_of_strongest": "<1", "kinetic_energy_and_motion": "O 87%; shifts OH groups"}, {"frequency_cm-1": 561, "symmetry": "E″", "area_percent_of_strongest": "<1", "kinetic_energy_and_motion": "H 96%; turns OH groups"}, {"frequency_cm-1": 599, "symmetry": "E′", "area_percent_of_strongest": 6, "kinetic_energy_and_motion": "H 95%; turns OH groups"}, {"frequency_cm-1": 727, "symmetry": "E′", "area_percent_of_strongest": 15, "kinetic_energy_and_motion": "O 93%; bends NO₃ groups"}, {"frequency_cm-1": 1086, "symmetry": "A1′", "area_percent_of_strongest": 100, "kinetic_energy_and_motion": "O 100%; stretches N–O symmetrically"}, {"frequency_cm-1": 1398, "symmetry": "E′", "area_percent_of_strongest": 15, "kinetic_energy_and_motion": "N 71%, O 29%; stretches N–O antisymmetrically"}, {"frequency_cm-1": 3772, "symmetry": "E′", "area_percent_of_strongest": 20, "kinetic_energy_and_motion": "H 94%; stretches O–H"}, {"frequency_cm-1": 3775, "symmetry": "A1′", "area_percent_of_strongest": 78, "kinetic_energy_and_motion": "H 94%; stretches O–H"}], "optical_modes_by_where_symmetry_allows_them": {"Raman": "3A1′ + 3E″", "infrared": "4A2″", "Raman and infrared": "8E′", "neither Raman nor infrared": "A1″ + 3A2′"}, "mean_electronic_permittivity": 2.75}, "ground_state": {"method": "r²SCAN", "program": "dft", "energy_above_hull_meV_per_atom": 0, "magnetic_order": "none"}, "notes_on_the_results": {"notes": ["Its lines under 50 cm⁻¹ aren't counted among the strongest, in the shares or in the efficiencies. They lie close to the laser's own line, and their areas go nearly as the inverse square of an unsure frequency. As calculated, and in percent of the strongest line above 50 cm⁻¹, the area is 4294 at 25 cm⁻¹.", "The line at 3775 cm⁻¹ is 78% as strong as the strongest, so the calculation's error could make them change places.", "In the vibration at 1086 cm⁻¹, with the largest move of an atom taken as 0.1 Å, the first-order changes of length include +0.10 Å for N–O (1.25 Å long) and −0.07 to 0.00 Å for Ba–O (2.79 to 2.99 Å long, and changing most at 2.99).", "For the three strongest lines above 50 cm⁻¹, the sites with at least 15% of the kinetic energy are: O1 (100%) in the A1′ line at 1086 cm⁻¹; H (94%) in the A1′ line at 3775 cm⁻¹; H (94%) in the E′ line at 3772 cm⁻¹. An element's sites are numbered in the structure's order."]}, "run_times": {"this_property": ["r²SCAN DFPT Γ-point phonons, permittivity and Born charges with their ground state (12 atoms, 96 k-points, further k-points of its own for the field's response): 19 s on 16 vCPUs (AMD EPYC).", "r²SCAN DFPT Raman tensors and χ⁽²⁾ with their ground state (12 atoms, 36 k-points, 54-point k-mesh for the density and further k-points of its own for the field's response): 29 s on 16 vCPUs (Intel Xeon).", "Together these used 13 vCPU-minutes."]}}